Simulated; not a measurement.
{"formula": "Ca2GaSn4", "space_group": "I4/mmm", "property": "Bader charges", "method": {"name": "r²SCAN, with Bader's analysis of the density", "program": "our DFT code", "known_error": "In our tests on over 100 crystals, our DFT code's and VASP's mean charges of an element differed by 0.01 e in the median, and by about 0.3 e at most, in perchlorates, where our DFT code's match a calculation with all the electrons."}, "notes": ["A Bader charge is not an oxidation state: in a salt it's usually smaller, and in an alloy it also counts how the atoms share the space.", "Our own script averages the atoms' charges, and gives any maximum of the density on a bond between two like atoms of a non-metal or metalloid to those atoms.", "Electrons between the atoms, as in an electride, count as an atom's unless the density has a maximum there.", "The values leave out spin–orbit coupling.", "The remaining notes are on the crystal's structure and ground state.", "r²SCAN puts grey tin, the reference for Sn, about 0.1 eV per atom too far below white tin, the metal (against the real difference in Mehl et al., arXiv:2010.07168). So a metal's formation energy can be about 0.1 eV too high for each Sn atom, as our fit to measured intermetallics also finds, with a wide scatter. That changes its energy above the hull only where elemental Sn is a competing phase."], "values": {"mean_charges_e": {"Ca": 1.34, "Ga": -0.45, "Sn": -0.56}, "mean_basin_volumes_Å3": {"Ca": 15.1, "Ga": 25.1, "Sn": 34.4}}, "structure": {"cell": {"a": 6.227, "c": 9.953}, "sites": [["Ca", "4c", 0, 0.5, 0], ["Ga", "2a", 0, 0, 0], ["Sn", "8f", 0.25, 0.25, 0.25]], "relaxed_in": "r²SCAN", "starting_structure": "a calculated one from the Alexandria database"}, "ground_state": {"method": "r²SCAN", "program": "our DFT code", "energy_above_hull_meV_per_atom": 140, "magnetic_order": "none"}, "run_times": {"this_property": ["Our DFT code, r²SCAN single point with Bader charges (7 atoms, 8×8×8 k-mesh): 17 s on 4 vCPUs (AMD EPYC)."]}}